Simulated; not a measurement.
{"film": "amorphous InGaZnO₄ of low density (5.53 g/cm³)", "defect": "one added H", "method": "Plane-wave PAW DFT in VASP 6.6.1, with the potentials In_d, Ga_d_GW, Zn, O and H, at 450 eV, in a periodic amorphous cell of about 72 metal atoms, made self-consistent at the one k-point (¼, ¼, ¼). Each run begins with a rough one in PBEsol, which in a charged cell gives a BRMIX warning, as it starts from neutral atoms. Every run is a single point at a structure that r²SCAN relaxed in our DFT code, in a cell that a learned potential had quenched. A defect's structure is a minimum from a search about one site. It needn't be the lowest there, nor its charge the stable one. The cell has one defect for about 100 O, and a uniform background cancels any charge. Its O are matched to the perfect film's by the least movement, which also names any vacant site, and a distance from the defect is from the nearest of that site and its H. r²SCAN and LAK are meta-GGAs, and HSE06 is a screened hybrid. A quadrupole coupling, as NMR sees it, is C_Q = eQV_zz/h, where V_zz is the largest principal value in size of the electric field gradient at the nucleus, with the atoms at rest and no spin. η is that tensor's asymmetry, from 0 to 1, and near 1 the sign of C_Q means little. Q is 2.85783 for ²H, −25.58 for ¹⁷O, 772 for ¹¹⁵In, 107 for ⁷¹Ga and 122 for ⁶⁷Zn, in mb (Pyykkö, Mol. Phys. 116, 1328, 2018), the last good to 8%. The cores are frozen, so their polarisation is left out. The atoms described are any H, any hydroxyl's O, the nearest metal to any H on metal and, where electrons are trapped, the nearby metal or pair of metals whose spheres gain most s electrons in r²SCAN. Beside an H, those must also match the metals that hold the electrons in our DFT code. If that leaves no O or no metal, the most changed one is added, which is that within 4 Å whose 1s level the defect moves most, up or down. In, Ga and Zn count as bonded to O within 2.65, 2.35 and 2.5 Å, and to H within 2.45, 2.2 and 2.25, and H to O within 1.3.", "film's_making": "The film is modelled by 8 cubic, periodic and stoichiometric cells of 168 atoms, with no surface and no hydrogen of their own. A learned potential cooled each from a melt, at 10 K/ps from 1,900 to 700 K, in a swollen box that it then released, which left it less dense, with wider voids. r²SCAN relaxed the cells to zero pressure, though a cube keeps a shear stress of about 1 GPa, and aged them: it put a vacancy (neutral, and +2) or a proton at each O, or a hydride beside each metal atom, relaxed, undid that and relaxed again, and kept any form that was over 0.04 eV lower with no O–O or metal–metal bond. A wider search can still find lower ones. A sputtered or ALD film isn't made so, and its structure may differ.", "known_errors": "Against PySCF's r²SCAN with all electrons in 11 small molecules, the gradients at In, Ga and Zn were on average 10 to 12% too small with the usual potentials, and 2 to 4% with semicore ones, which free the next s and p shells. With either they were about 4% too small at O, and 3% too large at H. In four cells of amorphous InGaZnO₄, semicore potentials raised In's by 10%, Ga's by 9% and Zn's by 4%. No value here is corrected for that. In five defects' cells with the usual potentials, a cutoff of 600 eV or four k-points moved an element's in r²SCAN by under 1% on average. No larger cell was tried, and no second code has repeated a film.", "lab_check": "Against seven measured couplings of Zn, Ga and O in crystalline oxides and hydroxides, r²SCAN's median miss was 20%, which misses our bar of 15%, LAK's 20% and HSE06's 18%. r²SCAN's were 20 to 26% too small at three Ga, 43% at the one Zn, and up to 17% too large at three O. With semicore potentials, which we tried afterwards, its median miss was 18%. We found none at In or H, or in a film.", "series": "Quadrupole couplings: added H atoms in amorphous InGaZnO₄ of low density (5.53 g/cm³)", "cell": {"name": "cell 8, site 85, from a later search", "atoms_with_no_defect": "In24 Ga24 Zn24 O96", "side_Å": 13.19, "film's_density_g/cm³": 5.53}, "charge": "+1", "hydrogen_is": "a hydroxyl", "atoms_within_4_Å_of_the_defect_or_described_below,_by_their_numbers_in_this_cell,_xyz_in_Å": "H 168: 0.00 0.00 0.00; O 154: 0.23 0.98 0.00; O 95: -0.02 -1.63 -0.19; Ga 26: 1.93 0.74 0.93; Zn 63: -0.59 1.42 -1.75; Zn 59: 1.88 -1.94 -0.50; Ga 30: -0.75 -2.36 1.35; O 107: 2.84 -0.15 -0.39; O 163: 1.77 -0.57 2.21; In 4: -1.32 -1.81 -1.94; O 116: -0.77 -0.11 -2.97; O 72: -2.02 -1.31 2.13; Zn 69: -1.76 0.48 2.75; O 117: -0.23 1.55 3.18; O 81: -2.96 -1.86 -0.63; O 85: -3.06 1.22 1.50; Zn 57: 0.40 3.02 2.02; O 98: 2.20 2.36 1.75; O 153: -2.57 2.17 -1.55; O 131: -1.13 3.61 0.90; Zn 64: 1.16 0.28 3.77; In 15: -3.79 -0.69 1.00", "nuclei": [{"nucleus": "²H of atom 168", "is": "a hydroxyl's H", "neighbours_(and_how_many_O_each_metal_has)": "nearest O at 1.002 and 1.64 Å; its O has Ga at 1.95 Å (4 O), Zn at 1.98 Å (4 O)", "C_Q_MHz": {"r²SCAN": 0.189, "LAK": 0.186, "HSE06": 0.189}, "η": {"r²SCAN": 0.17, "LAK": 0.17, "HSE06": 0.17}}, {"nucleus": "¹⁷O of atom 154", "is": "a hydroxyl's O", "neighbours_(and_how_many_O_each_metal_has)": "Ga at 1.95 Å (4 O), Zn at 1.98 Å (4 O); H at 1.002 Å", "from_the_defect_Å": 1.0, "in_the_perfect_film": "Ga at 1.84 Å (4 O), Zn at 1.89 Å (4 O), Zn at 1.95 Å (4 O)", "moved_from_there_Å": 0.44, "in_the_perfect_film_in_r²SCAN": {"C_Q_MHz": 5.61, "η": 0.42}, "C_Q_MHz": {"r²SCAN": 6.53, "LAK": 6.37, "HSE06": 6.63}, "η": {"r²SCAN": 0.2, "LAK": 0.31, "HSE06": 0.2}}, {"nucleus": "⁶⁷Zn of atom 57", "is": "the most changed metal within 4 Å", "neighbours": "O at 1.94, 1.97, 1.99 and 2.10 Å; nearest metal Zn at 2.93 Å", "from_the_defect_Å": 3.66, "in_the_perfect_film": "O at 1.95, 1.96, 1.98 and 1.99 Å; nearest metal Zn at 3.07 Å", "moved_from_there_Å": 1.99, "in_the_perfect_film_in_r²SCAN": {"C_Q_MHz": -14.0, "η": 0.78}, "C_Q_MHz": {"r²SCAN": 21.1, "LAK": 21.3, "HSE06": 21.6}, "η": {"r²SCAN": 0.93, "LAK": 0.92, "HSE06": 0.97}}], "other_atoms_within_4_Å": {"columns": "the atom (and its neighbours), its distance from the defect in Å, C_Q in MHz in the perfect film in r²SCAN, the same here in r²SCAN, LAK and HSE06, and η here in r²SCAN", "rows": ["O 95 (InGaZn) 1.64 5.33 3.77 3.55 3.92 0.57", "Ga 26 (4 O) 2.26 12.5 21.1 21.2 22.0 0.66", "Zn 63 (4 O) 2.33 41.1 16.1 16.4 16.7 0.71", "Zn 59 (4 O) 2.74 16.7 -13.5 -13.6 -13.8 0.97", "Ga 30 (4 O) 2.82 20.9 15.4 15.4 15.9 0.41", "O 107 (Ga2Zn) 2.87 5.09 5.39 4.98 5.57 0.28", "O 163 (GaZn2, was GaZn3) 2.89 2.81 4.52 4.08 4.70 0.78", "In 4 (5 O) 2.97 46 -50 -49 -55 0.59", "O 116 (InGaZn) 3.07 5.34 5.61 5.13 5.86 0.75", "O 72 (InGaZn) 3.21 4.43 -3.94 -3.74 -4.09 0.75", "Zn 69 (4 O, was 5 O) 3.29 -15.2 23.6 24.0 24.2 0.85", "O 117 (InZn3) 3.54 3.05 -1.52 -1.45 -1.65 0.39", "O 81 (In4) 3.55 2.14 1.97 1.92 -2.07 0.99", "O 85 (In2Zn) 3.62 5.06 5.85 5.39 6.10 0.82", "O 98 (GaZn2) 3.67 5.18 5.92 5.58 6.06 0.38", "O 153 (In2Zn2, was In2Zn) 3.70 4.11 -1.92 -1.77 -2.07 0.13", "O 131 (InGaZn2) 3.89 -2.73 2.76 2.60 2.83 0.39", "Zn 64 (4 O) 3.95 -27.3 -20.1 -20.2 -20.9 0.46", "In 15 (6 O) 3.98 -204 113 110 120 0.72"]}, "run_times": ["r²SCAN ground state, with core levels and field gradients, in VASP, 2 runs (168 to 169 atoms): 559 to 925 s each on 16 vCPUs (AMD EPYC).", "LAK ground state, with core levels and field gradients, in VASP (169 atoms): 836 s on 16 vCPUs (AMD EPYC).", "HSE06 ground state, with core levels and field gradients, in VASP (169 atoms): 3,958 s on 16 vCPUs (AMD EPYC)."]}